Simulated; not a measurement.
{"formula": "Ca2AgScSe4", "space_group": "P2/m", "property": "Bader charges", "method": {"name": "r²SCAN, with Bader's analysis of the density", "program": "our DFT code", "known_error": "In our tests on over 100 crystals, our DFT code's and VASP's mean charges of an element differed by 0.01 e in the median, and by about 0.3 e at most, in perchlorates, where our DFT code's match a calculation with all the electrons."}, "notes": ["Sites are numbered by element in the order of the structure's list, and are given only where an element's atoms differ by 0.05 e or more.", "A Bader charge is not an oxidation state: in a salt it's usually smaller, and in an alloy it also counts how the atoms share the space.", "Our own script averages the atoms' charges, and gives any maximum of the density on a bond between two like atoms of a non-metal or metalloid to those atoms.", "The remaining notes are on the crystal's structure and ground state.", "r²SCAN puts Cu's and Ag's filled d levels too high, so such a compound's gap is typically 0.6 to 1.1 eV too narrow, and can close."], "values": {"mean_charges_e": {"Ag": 0.41, "Ca": 1.49, "Sc": 1.84, "Se": -1.31}, "charges_of_unlike_sites_e": {"Ca1": 1.52, "Ca2": 1.46, "Se1": -1.35, "Se2": -1.27}, "mean_basin_volumes_Å3": {"Ag": 19.6, "Ca": 13.7, "Sc": 11.3, "Se": 33.2}}, "structure": {"cell": {"a": 6.965, "b": 4.08, "c": 7.133, "beta": 109.6}, "sites": [["Ag", "1a", 0, 0, 0], ["Ca", "1e", 0.5, 0.5, 0], ["Ca", "1g", 0.5, 0, 0.5], ["Sc", "1f", 0, 0.5, 0.5], ["Se", "2m", 0.2345, 0, 0.7326], ["Se", "2n", 0.2332, 0.5, 0.2587]], "relaxed_in": "r²SCAN", "starting_structure": "a calculated one from the Alexandria database"}, "ground_state": {"method": "r²SCAN", "program": "our DFT code", "energy_above_hull_meV_per_atom": 75, "magnetic_order": "none"}, "run_times": {"this_property": ["Our DFT code, r²SCAN single point with Bader charges (8 atoms, 224 k-points): 27 s on 4 vCPUs (AMD EPYC)."]}}